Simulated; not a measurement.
{"formula": "Sc6Si2SbSe3", "space_group": "C2/m", "property": "plasma frequency and Fermi velocity", "method": {"name": "r²SCAN", "program": "The DFT code and BoltzTraP2 26.3.1", "known_error": "In our tests on 28 metals, its plasma frequencies missed the measured ones by 13% in the median and were mostly too high, most of all in the magnets Fe and FeSn, at 1.7 and 2.6 times the measured."}, "notes": ["BoltzTraP2 interpolated the bands from 262 irreducible k-points. The sums over the Fermi surface are at 300 K, without spin–orbit coupling. The plasma frequency is Drude's, unscreened. All electrons are taken to have one mean free path λ, which isn't calculated. Correlations that make electrons heavier are left out."], "values": {"plasma_frequency_eV": 3.06, "rms_fermi_velocity_1e5_m_per_s": 5.94, "resistivity_times_mean_free_path_1e-16_ohm_m2": 32.1, "lowest_plasma_frequency_eV": 2.71, "highest_plasma_frequency_eV": 3.37, "resistivity_times_mean_free_path_along_best_axis_1e-16_ohm_m2": 27.3, "resistivity_times_mean_free_path_along_worst_axis_1e-16_ohm_m2": 40.1}, "structure": {"cell": {"a": 17.157, "b": 3.912, "c": 7.907, "beta": 103.74}, "sites": [["Sc", "4i", 0.1712, 0, 0.5761], ["Sc", "4i", 0.1717, 0, 0.1027], ["Sc", "4i", 0.4929, 0, 0.7376], ["Si", "4i", 0.3325, 0, 0.664], ["Sb", "2a", 0, 0, 0], ["Se", "2c", 0, 0, 0.5], ["Se", "4i", 0.3355, 0, 0.166]], "relaxed_in": "r²SCAN", "starting_structure": "a calculated one from the Alexandria database"}, "ground_state": {"method": "r²SCAN", "program": "dft", "energy_above_hull_meV_per_atom": 40, "magnetic_order": "none"}, "notes_on_the_results": {"notes": ["The plasma frequency is 3.37 eV along b, 3.07 at 8° from the normal to the ab plane and 2.71 at 8° from a, with a root mean square of 3.06. On their own k-mesh, these sums have 0.22 states per eV and atom at the Fermi level.", "The resistivity times λ is 27.3 × 10⁻¹⁶ Ω m² along b, 31.5 at 11° from the normal to the ab plane and 40.1 at 11° from a, with a harmonic mean of 32.1."]}, "run_times": {"this_property": ["r²SCAN single point with band energies, 3 runs (12 atoms, 200 k-points): from 7 s (bands at 86 k-points) to 25 s (bands at 262 k-points) on 16 vCPUs, summing to 45 s.", "BoltzTraP2, band interpolation and Boltzmann transport, 2 runs (12 atoms, 5 bands): 4 s (86 irreducible k-points) and 4 s (262 irreducible k-points) on 4 vCPUs (AMD EPYC).", "Together these used 13 vCPU-minutes."]}}